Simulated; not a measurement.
{"formula": "ErPdBi", "space_group": "F-43m", "property": "relaxed structure and ground state", "method": {"name": "r²SCAN+D4", "program": "our DFT code", "in_general": "The crystal is relaxed with density functional theory in our DFT code, a plane-wave PAW code, using r²SCAN+D4, with spin. That is r²SCAN, a meta-GGA functional, with the D4 correction for dispersion forces. DFT starts from a learned potential's guess (PET-MAD or PET-OMat) where that lies near the starting structure, and from the starting structure too where the guess goes far. A few collinear magnetic orders are tried wherever a moment survives, and the relaxation keeps the starting symmetry unless such an order lowers it. All this is at 0 K, for perfectly ordered crystals, without zero-point energy, spin–orbit coupling or a Hubbard U. D4 adds an attraction between pairs of atoms, whose strength goes by their elements, their numbers of neighbours and their estimated charges, and a term for triples. For many elements the pairs' strength can change abruptly with the number of neighbours, which put steps of up to 40 meV per atom in the energies of their measured crystals as we scaled the cells. Such steps turned up with Be, Na, Mg, K, Ca, Cr, Mn, Fe, Co, Ni, Rb, Sr, Tc, Ru, Pd, In, Sn, Cs, Ba, Eu, Re, Os, Tl and Pb, though seldom with some of them. Smaller ones, of up to about 7 meV per atom, also turned up with some of the other elements, most often Mo and W.", "caveats": ["Holding 4f in the core leaves false steps in formation energy. Beyond La's own error against measurement, our sesquioxides in plain r²SCAN are bound too weakly by 0.4 eV for each Pr, 0.25 for Nd and 0.1 for Sm, and too strongly by up to 0.1 for Tb to Er and 0.2 for Tm.", "The steps are smaller in alloys. The energy above competing phases mostly cancels these steps. A frozen 4f shell overstates the lanthanides' contraction. In our r²SCAN tests against measured cells, insulators' volumes were typically 2% too large with Pr or Nd and 1 to 2% too small with Dy to Tm, against 0.5% too large with Y, La or Lu.", "Our PAW files hold the 4f electrons of Er in the core, as those of a trivalent ion, so its 4f moments and levels are left out unless a method treats that shell by name."]}, "notes": ["Er is calculated as trivalent, with its 4f electrons held in the core, so their moment and levels are left out. Its PAW file is pslibrary's, regenerated by Quantum ESPRESSO 7.5's atomic code with an added f projector that was set by agreement with VASP.", "Holding 4f in the core leaves false steps in formation energy. Beyond La's own error against measurement, our sesquioxides in plain r²SCAN are bound too weakly by 0.4 eV for each Pr, 0.25 for Nd and 0.1 for Sm, and too strongly by up to 0.1 for Tb to Er and 0.2 for Tm. Gd's and Lu's, with 4f in the valence, are 0.15 and 0.2 too weak on that scale. The steps are smaller in alloys. The energy above competing phases mostly cancels these steps. A frozen 4f shell overstates the lanthanides' contraction. In our r²SCAN tests against measured cells, insulators' volumes were typically 2% too large with Pr or Nd and 1 to 2% too small with Dy to Tm, against 0.5% too large with Y, La or Lu.", "The dispersion term of r²SCAN+D4 can change abruptly with an atom's number of neighbours. As we scaled measured crystals' cells, this put steps of up to 23 meV per atom in the energies of some with Pd. We didn't check this crystal or its elements' references for such a step. One could make its cell and energy wrong."], "structure": {"cell": {"a": 6.615}, "sites": [["Er", "4a", 0, 0, 0], ["Pd", "4c", 0.25, 0.25, 0.25], ["Bi", "4b", 0.5, 0.5, 0.5]], "relaxed_in": "r²SCAN+D4", "starting_structure": "a calculated one from the Materials Project", "before_relaxation": {"space_group": "F-43m", "cell": {"a": 6.642}, "sites": [["Er", "4a", 0, 0, 0], ["Pd", "4c", 0.25, 0.25, 0.25], ["Bi", "4b", 0.5, 0.5, 0.5]]}}, "values": {"volume_Å3_per_atom": 24.12, "density_g_per_cm3": 11.07, "band_gap_eV": 0.0, "magnetic_order_without_4f_moments": "none"}, "notes_on_the_results": {"notes": ["Relaxed ErPdBi: space group F-43m, 3 atoms in the primitive cell, 24.12 Å³ per atom, 11.07 g/cm³", "Neighbours: Er has 4 Pd at 2.86 Å and 6 Bi at 3.31 Å. Pd has 4 Bi at 2.86 Å and 4 Er at 2.86 Å. Bi has 4 Pd at 2.86 Å and 6 Er at 3.31 Å.", "Formation energy: −1.050 eV per atom, from hcp Er (space group P6_3/mmc; taken without spin, though weak 5d moments would lower it by about 20 meV per atom), fcc Pd (space group Fm-3m, ferromagnetic in r²SCAN+D4, unlike the real metal; the moments lower it by about 10 meV per atom) and rhombohedral Bi (space group R-3m).", "Magnetism: no moments. No lower state came from starting with parallel spins. Er's 4f moment is left out, since its 4f electrons are held in the core.", "Band gap (r²SCAN+D4): none, or under 0.05 eV, as the valence and conduction bands touch or nearly do. They are at most 0.01 eV apart, and the search goes no further. The density of states at the Fermi level, averaged over about 0.1 eV, is under 0.02 per eV per atom."]}, "run_times": {"this_calculation": ["The learned potential PET-OMat, first guess at the structure, which DFT may not use (3 atoms): 15 s on 4 vCPUs (AMD EPYC).", "Our DFT code, r²SCAN+D4 single point, 4 runs (3 atoms): from 6 s (432 k-points, light settings) to 8 s (432 k-points, spin-polarised, light settings) on 4 vCPUs (Intel Xeon), summing to 28 s.", "Our DFT code, r²SCAN+D4 relaxation, 2 runs (3 atoms): 9 s (8×8×8 k-mesh, 6 steps) and 19 s (14×14×14 k-mesh, 5 steps) on 4 vCPUs (Intel Xeon).", "Our DFT code, r²SCAN+D4 single point with band energies, 3 runs (3 atoms, 9×9×9 k-mesh): from 7 s (bands at 2 k-points) to 11 s (bands at 332 k-points) on 4 vCPUs (Intel Xeon), summing to 28 s.", "Together these used 6.6 vCPU-minutes."]}}